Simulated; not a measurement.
{"formula": "La4GaSe3", "space_group": "Pm-3m", "property": "plasma frequency and Fermi velocity", "method": {"name": "r²SCAN+rVV10", "program": "The DFT code and BoltzTraP2 26.3.1", "known_error": "In our tests on 28 metals, its plasma frequencies missed the measured ones by 13% in the median and were mostly too high, most of all in the magnets Fe and FeSn, at 1.7 and 2.6 times the measured."}, "notes": ["BoltzTraP2 interpolated the bands from 240 irreducible k-points. The sums over the Fermi surface are at 300 K, without spin–orbit coupling. The plasma frequency is Drude's, unscreened. All electrons are taken to have one mean free path λ, which isn't calculated. Correlations that make electrons heavier are left out."], "structure": {"cell": {"a": 6.127}, "sites": [["La", "1a", 0, 0, 0], ["La", "3c", 0, 0.5, 0.5], ["Ga", "1b", 0.5, 0.5, 0.5], ["Se", "3d", 0.5, 0, 0]], "relaxed_in": "r²SCAN+rVV10", "starting_structure": "a calculated one from the Alexandria database"}, "values": {"plasma_frequency_eV": 2.88, "rms_fermi_velocity_1e5_m_per_s": 5.92, "resistivity_times_mean_free_path_1e-16_ohm_m2": 36.3}, "ground_state": {"method": "r²SCAN+rVV10", "program": "dft", "energy_above_hull_meV_per_atom": 0, "magnetic_order": "none"}, "notes_on_the_results": {"notes": ["On their own k-mesh, these sums have 0.26 states per eV and atom at the Fermi level."]}, "run_times": {"this_property": ["r²SCAN+rVV10 single point with band energies, 2 runs (8 atoms, 256 k-points): 11 s (bands at 28 k-points) and 18 s (bands at 56 k-points) on 4 vCPUs (AMD EPYC).", "r²SCAN+rVV10 single point with band energies, 5 runs (8 atoms, 256 k-points): from 11 s (bands at 110 k-points) to 27 s (bands at 320 k-points) on 16 vCPUs (AMD EPYC), summing to 86 s.", "BoltzTraP2, band interpolation and Boltzmann transport, 4 runs (8 atoms, 4 bands): from 4 s (28 irreducible k-points) to 6 s (240 irreducible k-points) on 4 vCPUs (AMD EPYC), summing to 20 s.", "Together these used 26 vCPU-minutes."]}}